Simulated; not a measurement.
{"formula": "CsTmS2", "space_group": "R-3m", "property": "point defect", "of": {"defect": "interstitial H"}, "method": {"name": "DD-RSH-CAM supercell at one k-point, with the atoms held where r²SCAN+rVV10 left them after a search in PBEsol, and corrected for its size", "program": "VASP 6.6.1, with our DFT code for the band gap and the permittivities, and pydefect 0.10.1 for the correction", "known_error": "Hydrogen's levels were 0.13 eV from measured ones on average in eight semiconductors, though in wide gaps it came out deep where a shallow state is also seen."}, "notes": ["Charges from +1 to −1 were calculated, in a supercell of 48 atoms whose images lie 11.5 Å apart. There, at one mean-value k-point, away from Γ, VASP relaxed ten defect structures with PBEsol, and then, with r²SCAN+rVV10, the best at each charge that the defect held. A relaxation stops, often at its first step in the second functional, once it is predicted to gain under 4 meV more in the first or 8 meV in the second, and that gain is counted. One that runs out of steps may have up to 50 meV left. The size correction (after Kumagai and Oba) uses a static permittivity of 8.8 to 12.7 by axis.", "Only its likeliest places were calculated, so a lower one may have been missed. Only the nearest neighbours are listed, so longer bonds may be left out.", "The remaining notes are on the crystal's structure and ground state.", "Tm is calculated as trivalent, with its 4f electrons held in the core, so their moment and levels are left out. Its PAW file is pslibrary's, regenerated with an added f projector that was set by agreement with VASP.", "Tm's empty 4f level may really lie below the conduction band, and narrow the gap.", "The gap in r²SCAN+rVV10 is usually too narrow, unless a real 4f level lies inside it."], "caution": "Some of these results are doubtful; see the notes after them.", "structure": {"cell": {"a": 3.995, "c": 23.999}, "sites": [["Cs", "3a", 0, 0, 0], ["Tm", "3b", 0, 0, 0.5], ["S", "6c", 0, 0, 0.2269]], "relaxed_in": "r²SCAN+rVV10", "starting_structure": "a calculated one from the Materials Project"}, "values": {"host_band_gap_eV": 3.68, "stable_charges": [1, -1], "transition_levels": [{"charges": "+1/-1", "above_valence_band_eV": 2.53, "below_conduction_band_eV": 1.15}]}, "ground_state": {"method": "r²SCAN+rVV10", "program": "our DFT code", "energy_above_hull_meV_per_atom": 0, "magnetic_order_without_4f_moments": "none"}, "notes_on_the_results": {"notes": ["VASP then ran DD-RSH-CAM on four of the defect's structures and on the perfect cell, with the atoms held. Those are the states that were stable in r²SCAN or might become so, and the hybrid hasn't tested any other charge. The valence-band top is the perfect cell's highest level, moved by r²SCAN's step from its k-point to the true top, and the gap of 3.7 eV is DD-RSH-CAM's by our DFT code. The 4f electrons of Tm are held in the core, so any band edge, level or trapping that they would bring is left out. DD-RSH-CAM's share of exact exchange falls from 100% at short range to 21% at long range, which is the inverse of the crystal's electronic permittivity, and is half way between at 0.4 Å.", "As the Fermi level rises through the gap, the defect's charge goes from +1 to −1. (+1/−1) lies 2.53 eV above the valence-band top and 1.15 eV below the conduction-band bottom. It takes more than one electron at once (negative U), and there the charge 0 lies 0.64 eV higher.", "Counting from the valence-band top, the study from r²SCAN+rVV10's energies, in HSE06's gap of 3.0 eV, has (+1/−1) at 1.99 eV. That puts (+1/−1) 1.01 eV below HSE06's conduction-band bottom.", "At a charge of +1, it has 1 S at 1.34 Å. At a charge of −1, it has 1 Tm at 2.08 Å and 3 Cs at 2.69 Å.", "Another form of this crystal is 2 meV per atom lower, so this one may be unstable to a distortion that this supercell can't hold."]}, "run_times": {"this_property": ["Our DFT code, r²SCAN DFPT permittivity and Born charges with their ground state (4 atoms, 100 k-points, 240-point k-mesh for the field's response in a reduced basis, 1,600-point k-mesh for the sum of the electric susceptibility): 1.8 min on 4 vCPUs (AMD EPYC).", "Our DFT code, RPA@r²SCAN dielectric matrix at one q-point with its ground state (4 atoms, 4 k-points, 993 empty bands, 150 eV screening cutoff): 6 s on 16 vCPUs (Intel Xeon).", "Our DFT code, DD-RSH-CAM single point (4 atoms, 100 k-points): 26 s on 16 vCPUs (Intel Xeon).", "Our DFT code, DD-RSH-CAM's screened stand-in single point with band energies (4 atoms, 100 k-points, bands at 1 k-point): 37 s on 16 vCPUs (Intel Xeon).", "Our DFT code, r²SCAN single point, 2 runs (4 atoms): 5 s (100 k-points) and 6 s (392 k-points) on 4 vCPUs (AMD EPYC).", "Our DFT code, r²SCAN single point with band energies, 3 runs (4 atoms): from 6 s (100 k-points, bands at 13 k-points) to 7 s (100 k-points, bands at 60 k-points) on 4 vCPUs (AMD EPYC), summing to 19 s.", "Our DFT code, HSE06 single point with band energies (4 atoms, 100 k-points, bands at 1 k-point): 16 s on 16 vCPUs (AMD EPYC).", "Our DFT code, r²SCAN DFPT Γ-point phonons, permittivity and Born charges with their ground state (4 atoms, 100 k-points, 240-point k-mesh for the field's response in a reduced basis, 1,600-point k-mesh for the sum of the electric susceptibility): 3.3 min on 4 vCPUs (AMD EPYC).", "pydefect, finite-size charge corrections, 16 runs: 2 s each on 4 vCPUs, summing to 32 s.", "Its runs, timed or not, include those on the perfect crystal, and the semilocal search for the defect's structures."]}}